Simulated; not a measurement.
{"formula": "Sr2NbMoO6", "space_group": "Fm-3m", "property": "magnetic ground state among collinear orders", "method": {"name": "r²SCAN+U (U = 2.7 eV on Mo)", "program": "dft", "known_error": "On oxides and halides with a U in our tests, it told rightly whether a magnet has a net moment or is an antiferromagnet in 158 of 184, missed measured ordered moments by 0.3 μB on average, and gave an order to 10 of 11 that really have none. Its competing phases and elements may have used any of our builds. Put on one zero, their energies agreed within 0.13 meV per atom in nine of ten, but about one magnetic run in fifty ended in another state."}, "notes": ["The moments are spins alone, and a site's is that within a sphere whose radius is about 0.4 of its atom's shortest bond. That holds only a third to three quarters of a 4d or 5d ion's spin.", "The gap in r²SCAN+U may be too narrow, but a U on Mo or W can also open a gap in a crystal that is really a metal."], "caution": "Some of these results are doubtful; see the notes after them.", "values": {"magnetic_order": "antiferromagnetic", "kind_of_order_is_decided_in_this_method": true, "net_moment_μB_per_formula_unit": 0.0, "site_moments_μB": {"Mo": [1.57, -1.57]}, "list_of_orders": [{"order": "the ground state's order (spins opposed in 2/3 of the Mo–Mo pairs at 5.73 Å)", "energy_meV_per_magnetic_atom": -89}, {"order": "spins opposed in half of the Mo–Mo pairs at 5.73 Å", "energy_meV_per_magnetic_atom": -71}, {"order": "parallel spins", "energy_meV_per_magnetic_atom": 0}, {"order": "no moments", "energy_meV_per_magnetic_atom": 1900}]}, "structure": {"cell": {"a": 8.093}, "sites": [["Sr", "8c", 0.25, 0.25, 0.25], ["Nb", "4a", 0, 0, 0], ["Mo", "4b", 0.5, 0.5, 0.5], ["O", "24e", 0.2439, 0, 0]], "relaxed_in": "r²SCAN+U (U = 2.7 eV on Mo)", "starting_structure": "a calculated one from the Alexandria database"}, "ground_state": {"method": "r²SCAN+U", "program": "dft", "energy_above_hull_meV_per_atom": 21}, "notes_on_the_results": {"notes": ["By their coarse meshes of k-points, the list's energies can be several meV off.", "The crystal lies 21 meV per atom above another structure of this formula, one from Alexandria in space group P2_1/c.", "Spins are opposed in 2/3 of the Mo–Mo pairs at 5.72 Å and in none at 8.09 Å. The spins form alternating (100) layers, 4.0 Å apart.", "This is the lowest state found from four collinear starts. The list's distances and energies, per Mo, are from rougher runs with fewer k-points, on the structure relaxed from parallel spins. With the two compared states relaxed and with the full k-points, this state lies 92 meV per Mo below parallel spins. In the list, the state at +1900 is a metal."]}}